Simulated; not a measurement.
{"formula": "Ti2Cr3Fe", "space_group": "R-3m", "property": "magnetocrystalline anisotropy and orbital moments", "method": {"name": "r²SCAN with spin–orbit coupling, in the projected form, by second variation, summed by tetrahedra, without the spins' canting", "program": "dft", "known_error": "On 20 ferromagnetic metals in our tests, given their measured structures and orders, it had the measured easy direction for 16 and the anisotropy constant within a factor of two for 10, but another order can reverse its sign. r²SCAN has no unique form for spins that can tilt. On 60 random magnets with small cells, in the DFT code but with smearing, older PAW data and coarser k-meshes, the spin–orbit part in its multicollinear form, which we trust less, differed from the projected form's by a median of 21%, and had the other sign for 6."}, "notes": ["The anisotropy field is 2K/M, the magnetic hardness is √(K/μ₀M²), and the bound on the energy product is for a coercivity as large as that field.", "The anisotropy is for 0 K, and includes the dipolar energy. We haven't tested the orbital moments against measurements.", "The remaining notes are on the crystal's structure and ground state.", "r²SCAN puts the magnetic metals Cr, Fe and Co too low in energy beside many of their compounds, so one that has been made can seem unstable, most of all where that element is among its competing phases.", "r²SCAN can give a metal moments that are too large, or that the real one lacks, and can choose the wrong order."], "caution": "The crystal's structure or ground state is in some doubt; see the notes after the results.", "values": {"anisotropy_constant_MJ_per_m3": 0.065, "anisotropy_energy_meV_per_magnetic_atom": 0.0082, "easy_axis": "[1 −1 0.18]", "hard_axis": "[110]", "direction_is_clear_of_the_k_point_error": true, "anisotropy_field_T": 0.57, "magnetic_hardness_parameter": 0.99, "bound_on_the_energy_product_kJ_per_m3": 17, "spin_magnetisation_T": 0.29, "orbital_moments_μB": {"spins along [1 −1 0.18]": {"Ti": -0.003, "Cr": -0.009, "Fe": 0.031}, "spins along [−0.39 0.39 1]": {"Ti": -0.007, "Cr": -0.007, "Fe": 0.029}}}, "structure": {"cell": {"a": 4.779, "c": 12.159}, "sites": [["Ti", "6c", 0, 0, 0.3746], ["Cr", "9d", 0.5, 0, 0.5], ["Fe", "3a", 0, 0, 0]], "relaxed_in": "r²SCAN", "starting_structure": "a calculated one from the Alexandria database"}, "ground_state": {"method": "r²SCAN", "program": "dft", "energy_above_hull_meV_per_atom": 137, "magnetic_order": "ferrimagnetic", "kind_of_order_is_decided_in_this_method": false}, "notes_on_the_results": {"notes": ["In the calculated order, spins are opposed in 2/3 of the Cr–Cr pairs at 2.39 Å and in 1/3 of the Cr–Fe pairs at 2.45 Å. The real crystal's pattern can be another.", "Spin–orbit coupling is added to the collinear state by second variation. In r²SCAN the spin moments within atomic spheres are Ti −0.38; Cr 1.06 and −1.13; Fe 2.09 μB. The magnetic atoms are taken to be those of Cr and Fe.", "The easiest direction is [1 −1 0.18]. Spins along [−0.39 0.39 1] cost 0.0082 meV per magnetic atom more, and along [110], the hardest, 0.0135. The barrier between the first two is K = 0.065 MJ/m³, to within about 0.009 from the k-points and how they are summed. The order has less symmetry than the crystal, and these directions are for one of its domains.", "In meV per magnetic atom, the energy along [−0.39 0.39 1] less that along [1 −1 0.18] is made of +0.0165 from spin–orbit coupling in second variation with smearing, −0.0009 from removing the smearing and −0.0074 from the dipolar fields between the atoms (without a sample's shape). Half the change in each element's spin–orbit energy is Ti +0.0035, Cr −0.0069, Fe +0.0197. That splits what two elements cause together equally between them, and would add up to the first part if second order were exact.", "Orbital moments are means over a site's atoms, projected on orthogonalised (Löwdin) atomic orbitals, in second variation, and positive where parallel to the atom's spin.", "The dipolar part is summed over the spin density of the run without spin–orbit coupling. It leaves out each atom's field on itself, taking an atom to be all the points that lie nearest to it. With touching spheres as the atoms, it would be −0.0082 meV per magnetic atom, in place of −0.0074.", "In its projected form, r²SCAN sees the spin density only along the direction that is being tested, so a tilt of the spins away from that direction has no exchange field. Symmetry lets the spins cant when they lie along some of these directions. The projected form leaves out the energy of that canting, which can exceed the whole anisotropy, and reverse its sign.", "The finest k-mesh has 4,096 points. The directions' energies are summed on it by tetrahedra, which have no smearing but converge more slowly with the k-mesh. The density, the spin and orbital moments and the elements' shares have a Gaussian smearing of 0.1 eV. The PAW data and the cutoff, of 561 eV, are the defaults of the DFT code.", "The remaining notes are on the crystal's structure and ground state.", "The magnetic order is undecided, since the lowest states are too close to rank with confidence.", "In its magnetic order, a distortion strains the crystal by up to 2.5%, which is averaged out in the structure that is given."]}, "run_times": {"this_property": ["r²SCAN single point (6 atoms, 8×8×8 k-mesh, spin-polarised): 36 s on 4 vCPUs (Intel Xeon).", "NumPy and SciPy, dipolar sum over the spin density: 3 s on 4 vCPUs (Intel Xeon).", "r²SCAN single point with force-theorem magnetic anisotropy, continued from the converged state (6 atoms, 8×8×8 k-mesh, 16×16×16 k-mesh for the non-self-consistent bands, spin-polarised): 5.9 min on 4 vCPUs (Intel Xeon).", "Together these used 26 vCPU-minutes."]}}